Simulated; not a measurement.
{"title": "Cl* + H* → HCl(g), at neighbouring atoms of two dimers in one row (Ge–Cl and Ge–H) on Si(001)-2×1, with its top layer of Ge", "sort": "recombinative desorption", "process": "epitaxy on Si from the vapour, or its doping, pretreatment or contamination", "equation": "Cl* + H* → HCl(g)", "surface": "Si(001)-2×1, with its top layer of Ge: rows of dimers, eight to a cell. It is clean but for the reacting site. The site is neighbouring atoms of two dimers in one row (Ge and Ge), of which the first bears Cl and the second H. In the equation, * marks a group on the surface.", "series": [{"series": "recombinative desorption, as the top layers change (reaction: Cl* + H* → HCl(g); crystal: Si; face: (001)-2×1; cover of the other sites: none; site: neighbouring atoms of two dimers in one row)", "what_changes": "the top layers", "here": "with its top layer of Ge, at neighbouring atoms of two dimers in one row (Ge–Cl and Ge–H)"}, {"series": "recombinative desorption, as the reaction changes (crystal: Si; face: (001)-2×1; cover of the other sites: none; site: neighbouring atoms of two dimers in one row; top layers: with its top layer of Ge)", "what_changes": "the reaction", "here": "Cl* + H* → HCl(g), at neighbouring atoms of two dimers in one row (Ge–Cl and Ge–H)"}, {"series": "recombinative desorption, as the site changes (reaction: Cl* + H* → HCl(g); crystal: Si; face: (001)-2×1; cover of the other sites: none; top layers: with its top layer of Ge)", "what_changes": "the site", "here": "at neighbouring atoms of two dimers in one row (Ge–Cl and Ge–H)"}, {"series": "recombinative desorption, as the cover of the other sites changes (reaction: Cl* + H* → HCl(g); crystal: Si; face: (001)-2×1; top layers: with its top layer of Ge; at neighbouring atoms of two dimers in one row (Ge–Cl and Ge–H))", "what_changes": "the cover of the other sites", "here": "none"}], "method": {"slab": "The slab has 7 atomic layers, and was built at the bulk's r²SCAN+rVV10 lattice constants. Its lowest two layers are held, as is the underside's ending of H. The top's reconstruction and cover were chosen, and weren't tested against others. For this record DFT relaxed all but the 64 held atoms of the slab's 146 (Ge₁₆Si₉₆H₃₃Cl), in a periodic cell of 15.37 by 15.37 Å at 90° (2.36 nm²) that is 25 Å high.", "dft": "Plane-wave PAW DFT in our DFT code, with a cutoff of 510 eV (around which the plane waves fade out), the single k-point (0.25, 0.25), Gaussian smearing of 0.02 eV and a dipole correction. Each gas is one molecule in a box, at the same cutoff. Structures were converged on r²SCAN+rVV10's own forces, to 0.03 eV/Å unless a doubt says otherwise, by our optimiser, in which a learned potential only chooses the next point. Each energy is then a single point with a search for lower electronic states, magnetic ones included. The values in HSE06-D3(BJ), rev-vdW-DF2 and RPBE are such single points on r²SCAN+rVV10's structures, and not those methods' own minima or saddles. RPBE has no dispersion term, so can put a state that dispersion binds, as it does a large adsorbed molecule, far too high.", "search": "Paths were searched with the potential PET-MAD (PET-MAD-S 1.6, learned from r²SCAN without spin), with D3(BJ) added. From 1 choice of reacting atoms it relaxed 95 poses with the bonds half made, tried to climb from 1 of them to saddles, and drove the bonds from 10 other starts, and found 11 paths, repeats included. One of the lowest paths was then tried in DFT. Each saddle has a negative curvature in DFT, and was followed down on both sides. A lower path, or another reaction altogether, may exist.", "zero_point_terms": "They are harmonic, from the vibrations of 9 atoms at and around the reacting bonds, with all the others held. Each is for r²SCAN+rVV10's own states, and needn't suit a method whose value is between others."}, "known_errors": ["This sort of step missed our check against measurements. Against 6 measured barriers to the desorption of H₂ from Si, Ge and diamond, and of HCl and HBr from Ge, with zero-point terms added and the lowest of our mechanisms for each, r²SCAN+rVV10 was off by 0.33 eV on average (15% of their mean size), and too high in 4. On the same structures the error was 0.34 eV (15%) in HSE06-D3(BJ), 0.43 eV (19%) in rev-vdW-DF2, 0.49 eV (21%) in RPBE. Of 8 differences over 0.3 eV between those cases, r²SCAN+rVV10 had the right sign in 8, and was off by 0.63 eV (39%) on average. Most of the references rest on desorption peaks with an assumed prefactor, and are uncertain by about 15%. The largest misses, on diamond, are each for one mechanism. ", "In 94 random steps of this kind, a second search with two to four times the tries found a path more than 0.1 eV lower, or one with no barrier, in 6, where barriers averaged 1.0 eV. Six slower ones hadn't ended, and neither search can find a mechanism that wasn't among its routes.", "On our structures, mostly of non-metals, VASP's single points repeated 133 of r²SCAN+rVV10's barriers to 0.008 eV on average (1% of their mean size), and 159 reaction energies to 0.012 eV (1%). A finer k-mesh moved such values by under 0.01 eV on average (under 1%), and by 0.17 eV at most.", "Energies are electronic ones, extrapolated to no smearing, with no zero-point, thermal or entropy terms and no spin–orbit coupling. They hold for this slab and coverage, and the slab's size wasn't varied for this case."], "reacting_bonds": {"site_and_mechanism": "the two groups join and leave", "bonds_to_form": ["Cl146–H145"], "bonds_to_break": ["Ge15–H145"], "bonds_free_to_break_or_stay": ["Ge11–Cl146"]}, "outcome": "One saddle was found on the path. The path's largest rise is from the surface before the step to the products apart.", "values": [{"quantity": "barrier", "definition": "The energy of the saddle less that of the surface before the step.", "eV": {"r²SCAN+rVV10": 1.31, "HSE06-D3(BJ)": 1.29, "rev-vdW-DF2": 1.11, "RPBE": 1.13}, "agreement": "The slab's 3 methods with dispersion span 0.20 eV, or 15% of r²SCAN+rVV10's value.", "zero_point_term_to_add_eV": {"r²SCAN+rVV10": -0.06}}, {"quantity": "reverse barrier", "definition": "The energy of the saddle less that of the path's end.", "eV": {"r²SCAN+rVV10": 0.0, "HSE06-D3(BJ)": 0.01, "rev-vdW-DF2": 0.01, "RPBE": 0.01}, "agreement": "The slab's 3 methods with dispersion span 0.01 eV.", "zero_point_term_to_add_eV": {"r²SCAN+rVV10": -0.02}}, {"quantity": "largest rise", "definition": "Each method's own largest rise from one state to a later one, between the reactants and the products, among the states that it calculated. In r²SCAN+rVV10 it's from the surface before the step to the products apart.", "eV": {"r²SCAN+rVV10": 1.76, "HSE06-D3(BJ)": 1.71, "rev-vdW-DF2": 1.5, "RPBE": 1.14}, "agreement": "The slab's 3 methods with dispersion span 0.26 eV, or 15% of r²SCAN+rVV10's value.", "zero_point_term_to_add_eV": {"r²SCAN+rVV10": -0.06}}, {"quantity": "reaction energy", "definition": "The energy of the products apart less that of the surface before the step. It's negative where the step releases energy. The surface after is the lowest of 3 relaxed forms.", "eV": {"r²SCAN+rVV10": 1.76, "HSE06-D3(BJ)": 1.71, "rev-vdW-DF2": 1.5, "RPBE": 1.14}, "agreement": "The slab's 3 methods with dispersion agree on the sign, and span 0.26 eV, or 15% of r²SCAN+rVV10's value. RPBE, without dispersion, has the same sign as r²SCAN+rVV10.", "zero_point_term_to_add_eV": {"r²SCAN+rVV10": -0.06}}, {"quantity": "reaction energy before anything leaves", "definition": "The energy of the path's end less that of the surface before the step.", "eV": {"r²SCAN+rVV10": 1.31, "HSE06-D3(BJ)": 1.27, "rev-vdW-DF2": 1.11, "RPBE": 1.12}, "agreement": "The slab's 3 methods with dispersion agree on the sign, and span 0.20 eV, or 15% of r²SCAN+rVV10's value. RPBE, without dispersion, has the same sign as r²SCAN+rVV10.", "zero_point_term_to_add_eV": {"r²SCAN+rVV10": -0.04}}, {"quantity": "desorption energy of what leaves", "definition": "The energy of the products apart less that of the path's end. It includes the surface's relaxation afterwards, and no barrier to it was searched for.", "eV": {"r²SCAN+rVV10": 0.45, "HSE06-D3(BJ)": 0.44, "rev-vdW-DF2": 0.39, "RPBE": 0.02}, "agreement": "The slab's 3 methods with dispersion agree on the sign, and span 0.06 eV, or 13% of r²SCAN+rVV10's value.", "zero_point_term_to_add_eV": {"r²SCAN+rVV10": -0.02}}], "rate_constants": {"about": "log₁₀ of rates in s⁻¹ over one saddle at one site, by harmonic transition-state theory. Each takes its method's energies, and r²SCAN+rVV10's quantum vibrations of the atoms that the zero-point terms cover, with those under 50 cm⁻¹ raised to that. The spread is that of the methods with dispersion. It isn't the whole error, since tunnelling, other paths, anharmonic motion and the other atoms' entropy are left out. None is given where a barrier is too low for the theory, or from a molecule that the method binds by under 3kT. They haven't been checked against measurements, and aren't rates of growth or etching.", "tables": [{"of": "From the surface before the step over the saddle. The products lie above this saddle, so the whole step can be far slower.", "rates": [{"celsius": 400, "log10_per_second": {"r²SCAN+rVV10": 3.3, "HSE06-D3(BJ)": 3.5, "rev-vdW-DF2": 4.8, "RPBE": 4.7}, "spread_in_decades": 1.5}, {"celsius": 600, "log10_per_second": {"r²SCAN+rVV10": 5.5, "HSE06-D3(BJ)": 5.7, "rev-vdW-DF2": 6.7, "RPBE": 6.6}, "spread_in_decades": 1.2}, {"celsius": 800, "log10_per_second": {"r²SCAN+rVV10": 6.9, "HSE06-D3(BJ)": 7.0, "rev-vdW-DF2": 7.8, "RPBE": 7.8}, "spread_in_decades": 0.9}, {"celsius": 1000, "log10_per_second": {"r²SCAN+rVV10": 7.9, "HSE06-D3(BJ)": 8.0, "rev-vdW-DF2": 8.6, "RPBE": 8.6}, "spread_in_decades": 0.7}]}]}, "states": {"about": "All of these are r²SCAN+rVV10's, unless a key names another method. An atom's number is its place in the cell, and a bonded neighbour is any atom within about 1.3 times the sum of the covalent radii, which at a saddle can be a mere contact. Energies count from the surface before the step, with any arriving gas far away. An imaginary wavenumber is from DFT's curvature along a direction that the optimiser's model gave, so its size is a lower limit. Stiff vibrations are the harmonic ones above 1300 cm⁻¹, of the atoms around the reacting bonds alone. Bader's charges are left out where their basins were doubtful, and on a slab with covalent bonds between like atoms, where their signs can mislead. Löwdin's are on another scale, and are too positive by the electrons that their orbitals miss, as their mean shows. A slab's gap and edges are those of the whole thin slab at its k-points, surface states and underside included, so they aren't the material's own. Those points omit Γ, so they can overstate even the slab's gap, and serve only to compare states. Where a molecule has no bound empty level, its LUMO is a state of its box. The dipole is the whole cell's, and is positive where its positive end is on top.", "in_order": [{"state": "the surface before the step", "is": "a minimum", "energy_eV": 0.0, "lengths_Å": {"Cl146–H145": 3.92, "Ge15–H145": 1.53, "Ge11–Cl146": 2.21}, "stiff_vibrations_per_cm": [2093], "bonded_neighbours_Å": {"Ge11": "Cl146 2.21, Si27 2.39, Si23 2.39, Ge12 2.57", "Ge15": "H145 1.53, Si27 2.38, Si31 2.38, Ge16 2.49", "H145": "Ge15 1.53", "Cl146": "Ge11 2.21"}, "loewdin_charges_e": {"Ge11": 0.26, "Ge15": 0.07, "H145": 0.01, "Cl146": -0.29, "mean of all atoms": 0.04}, "gap_eV": {"r²SCAN+rVV10": 0.84, "HSE06-D3(BJ)": 1.2}, "band_edges_from_the_vacuum_eV": {"r²SCAN+rVV10": {"highest_filled": -5.46, "lowest_empty": -4.62}, "HSE06-D3(BJ)": {"highest_filled": -5.58, "lowest_empty": -4.38}}, "dipole_e_Å": -0.26}, {"state": "the path's start", "is": "a minimum", "energy_eV": 0.0, "lengths_Å": {"Cl146–H145": 3.91, "Ge15–H145": 1.53, "Ge11–Cl146": 2.21}}, {"state": "the saddle", "is": "a saddle", "energy_eV": 1.31, "lengths_Å": {"Cl146–H145": 1.42, "Ge15–H145": 2.08, "Ge11–Cl146": 2.6}, "angles_deg": {"Ge15–H145–Cl146": 160, "Ge11–Cl146–H145": 88}, "imaginary_wavenumber_per_cm": 54, "bonded_neighbours_Å": {"Ge11": "Si27 2.38, Si23 2.40, Ge12 2.55, Cl146 2.60", "Ge15": "Si27 2.43, Si31 2.43, Ge16 2.50", "H145": "Cl146 1.42", "Cl146": "H145 1.42, Ge11 2.60"}, "loewdin_charges_e": {"Ge11": 0.19, "Ge15": -0.2, "H145": 0.19, "Cl146": -0.09, "mean of all atoms": 0.04}, "gap_eV": {"r²SCAN+rVV10": 0.91, "HSE06-D3(BJ)": 1.32}, "dipole_e_Å": -0.05}, {"state": "the path's end", "is": "a minimum", "energy_eV": 1.31, "lengths_Å": {"Cl146–H145": 1.39, "Ge15–H145": 2.16, "Ge11–Cl146": 2.63}, "stiff_vibrations_per_cm": [1559], "bonded_neighbours_Å": {"Ge11": "Si27 2.38, Si23 2.40, Ge12 2.55, Cl146 2.63", "Ge15": "Si27 2.43, Si31 2.44, Ge16 2.50", "H145": "Cl146 1.39", "Cl146": "H145 1.39, Ge11 2.63"}, "loewdin_charges_e": {"Ge11": 0.19, "Ge15": -0.21, "H145": 0.2, "Cl146": -0.08, "mean of all atoms": 0.04}, "gap_eV": {"r²SCAN+rVV10": 0.91, "HSE06-D3(BJ)": 1.32}, "dipole_e_Å": -0.04}, {"state": "the surface after the step", "is": "a minimum", "bonded_neighbours_Å": {"Ge11": "Si27 2.37, Si23 2.37, Ge12 2.51", "Ge15": "Si31 2.45, Si27 2.45, Ge16 2.51"}, "loewdin_charges_e": {"Ge11": 0.18, "Ge15": -0.15, "mean of all atoms": 0.04}, "gap_eV": {"r²SCAN+rVV10": 0.88, "HSE06-D3(BJ)": 1.3}, "band_edges_from_the_vacuum_eV": {"r²SCAN+rVV10": {"highest_filled": -5.35, "lowest_empty": -4.47}, "HSE06-D3(BJ)": {"highest_filled": -5.51, "lowest_empty": -4.21}}, "dipole_e_Å": -0.07}, {"state": "the leaving gas", "is": "a molecule of HCl", "lengths_Å": {"Cl146–H145": 1.28}, "stiff_vibrations_per_cm": [2974], "bonded_neighbours_Å": {"H145": "Cl146 1.28", "Cl146": "H145 1.28"}, "loewdin_charges_e": {"H145": 0.28, "Cl146": -0.19, "mean of all atoms": 0.05}, "homo_lumo_gap_eV": {"r²SCAN+rVV10": 7.77, "HSE06-D3(BJ)": 8.29}}]}, "structures": {"about": "Positions in Å of the reacting groups and the atoms that hold them, with the vacuum along +z. The slab is periodic in its plane, so two bonded atoms may be printed a cell apart. The minima and saddles are r²SCAN+rVV10's.", "the path's start": "Ge11 8.44 7.65 14.99; Ge12 10.97 7.67 15.44; Ge15 8.33 11.52 14.99; Ge16 10.78 11.51 14.58; Si23 7.78 5.68 13.80; Si27 7.75 9.58 13.75; Si31 7.74 13.45 13.73; H145 7.97 11.56 16.48; Cl146 7.37 7.72 16.91", "the saddle": "Ge11 8.56 7.74 14.75; Ge12 11.01 7.71 15.43; Ge15 8.23 11.45 15.28; Ge16 10.63 11.51 14.58; Si23 7.75 5.67 13.84; Si27 7.81 9.71 13.64; Si31 7.73 13.33 13.82; H145 7.72 9.88 16.53; Cl146 7.48 8.55 16.97", "the path's end": "Ge11 8.57 7.73 14.73; Ge12 11.02 7.70 15.42; Ge15 8.23 11.46 15.30; Ge16 10.63 11.51 14.59; Si23 7.75 5.66 13.84; Si27 7.81 9.71 13.65; Si31 7.74 13.33 13.82; H145 7.69 9.81 16.58; Cl146 7.47 8.50 17.00"}, "run_times": ["relaxations with the learned potential PET-MAD and D3(BJ) (146 atoms): 92 s on 8 vCPUs (AMD EPYC).", "r²SCAN+rVV10 relaxation in our DFT code, with the learned potential PET-MAD choosing the steps, 9 runs (144 to 148 atoms): 47 to 1,309 s each on 16 vCPUs (AMD EPYC, Intel Xeon).", "r²SCAN+rVV10 single point in our DFT code, with a search for lower electronic states, 11 runs (144 to 146 atoms): 93 to 417 s each on 16 vCPUs (AMD EPYC, Intel Xeon).", "search for the step's paths with the learned potential PET-MAD and D3(BJ) (146 atoms): 591 s on 16 vCPUs (AMD EPYC).", "r²SCAN+rVV10 search for saddles and their ends in our DFT code, with the learned potential PET-MAD choosing the steps (146 atoms): 1,039 s on 16 vCPUs (AMD EPYC).", "r²SCAN+rVV10 relaxation of a molecule in our DFT code, with the learned potential PET-MAD choosing the steps (2 atoms): 13 s on 8 vCPUs (AMD EPYC).", "r²SCAN+rVV10 single point of a molecule in our DFT code, with a search for lower electronic states (2 atoms): 13 s on 8 vCPUs (AMD EPYC).", "rev-vdW-DF2 single point of a molecule in our DFT code, with a search for lower electronic states (2 atoms): 14 s on 8 vCPUs (AMD EPYC).", "RPBE single point of a molecule in our DFT code, with a search for lower electronic states (2 atoms): 9 s on 8 vCPUs (Intel Xeon).", "HSE06-D3(BJ) single point of a molecule in our DFT code, with a search for lower electronic states (2 atoms): 14 s on 8 vCPUs (AMD EPYC).", "rev-vdW-DF2 single point in our DFT code, with a search for lower electronic states (146 atoms): 76 s on 16 vCPUs (AMD EPYC).", "RPBE single point in our DFT code, with a search for lower electronic states (146 atoms): 64 s on 16 vCPUs (AMD EPYC).", "HSE06-D3(BJ) single point in our DFT code, with a search for lower electronic states (146 atoms): 21 s on one H200.", "rev-vdW-DF2 single points on 3 structures in our DFT code, with a search for lower electronic states (146 atoms): 292 s on 16 vCPUs (AMD EPYC).", "RPBE single points on 3 structures in our DFT code, with a search for lower electronic states (146 atoms): 165 s on 16 vCPUs (AMD EPYC).", "HSE06-D3(BJ) single points on 3 structures in our DFT code, with a search for lower electronic states (146 atoms): 68 s on one H200.", "r²SCAN+rVV10 force constants by finite differences in our DFT code, 4 runs (144 to 146 atoms): 560 to 1,253 s each on 16 vCPUs (AMD EPYC, Intel Xeon).", "r²SCAN+rVV10 force constants by finite differences in our DFT code (2 atoms): 25 s on 8 vCPUs (AMD EPYC)."]}